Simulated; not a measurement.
{"formula": "Lu2Sn2O7", "space_group": "Fd-3m", "property": "point defect", "of": {"defect": "Ni on Sn's site"}, "method": {"name": "r²SCAN supercell at one k-point, searched from several starting structures in PBEsol, corrected for its size, and set against HSE06's band edges", "program": "VASP 6.6.1, with our DFT code for the band edges and the permittivity, and pydefect 0.10.1 for the correction", "known_error": "Twenty-nine levels of Ti to Cu, nearly all in tetrahedral semiconductors, were 0.2 eV from measured ones on average, but both in gaps of over 3.5 eV were 0.8 too high; formation energies were 0.5 eV off for Schottky and Frenkel pairs, nearly all in halides, and a like calculation of neutral oxygen vacancies was 0.8 eV off."}, "notes": ["The band edges are HSE06's, by our DFT code, 4.4 eV apart. Aligned by the mean electrostatic potential, HSE06's valence-band top lies 0.72 eV below r²SCAN's, and its conduction-band bottom 0.21 eV above r²SCAN's, whose gap is 3.49 eV with the supercell's settings. These values leave out spin–orbit coupling, which narrows the ground state's gap by 0.02 eV. Unless it is said below, a deep level stays put while those edges move, so its depth changes by that edge's shift.", "Only the nearest neighbours are listed, so longer bonds may be left out.", "The remaining notes are on the crystal's structure and ground state.", "The gap in r²SCAN is typically 20 to 30% too narrow, by our tests."], "caution": "Some of these results are doubtful; see the notes after them.", "values": {"stable_charges": null, "transition_levels": null, "formation_energy_with_fermi_level_at_valence_band_top_eV": null, "formation_energy_with_fermi_level_in_mid_gap_eV": null}, "structure": {"origin_choice": 2, "cell": {"a": 10.3}, "sites": [["Lu", "16c", 0, 0, 0], ["Sn", "16d", 0.5, 0.5, 0.5], ["O", "8a", 0.125, 0.125, 0.125], ["O", "48f", 0.4098, 0.125, 0.125]], "relaxed_in": "r²SCAN", "starting_structure": "a calculated one from the Materials Project"}, "ground_state": {"method": "r²SCAN", "program": "our DFT code", "energy_above_hull_meV_per_atom": 0, "magnetic_order": "none"}, "notes_on_the_results": {"notes": ["Charges from +4 to −4 were calculated, in a supercell of 88 atoms whose images lie 10.3 Å apart. There, at one mean-value k-point, away from Γ, VASP relaxed 42 defect structures with PBEsol, and then, with r²SCAN, the best at each charge that the defect held. A relaxation stops, often at its first step in the second functional, once it is predicted to gain under 4 meV more in the first or 8 meV in the second, and that gain is counted. One that runs out of steps may have up to 50 meV left. The size correction (after Kumagai and Oba) uses a static permittivity of 21.", "The defect's levels aren't settled, since at a charge of −4 a run didn't finish or didn't settle.", "The study goes on without counting those runs of the defect, so none of the numbers below is settled. As the Fermi level rises through the gap, the defect's charge goes from +2 to +1, then 0, then −1, then −2. (+2/+1) lies 0.50 eV above the valence-band top and 3.92 eV below the conduction-band bottom. (+1/0) lies 0.59 eV above the valence-band top and 3.83 eV below the conduction-band bottom. (0/−1) lies 2.27 eV above the valence-band top and 2.15 eV below the conduction-band bottom. (−1/−2) lies 2.60 eV above the valence-band top and 1.82 eV below the conduction-band bottom. But one of the defect's orbitals is on the border between those that move with their band edge and those that don't, which leaves its level (+2/+1) unsettled.", "At a charge of −2, with two unpaired electrons and 84% of the atoms' spin on one Ni, it has 6 O at 2.06 Å, where Sn had 6 O at 2.04 Å. At a charge of −1, with one unpaired electron and 76% of the atoms' spin on one Ni, it has 6 O at 1.92 to 2.09 Å, where Sn had 6 O at 2.04 Å. At a charge of 0, it has 6 O at 1.91 Å, where Sn had 6 O at 2.04 Å. At a charge of +1, with one unpaired electron and 62% of the atoms' spin on six O, it has 6 O at 1.87 to 1.90 Å, where Sn had 6 O at 2.04 Å. At a charge of +2, it has 6 O at 1.81 to 1.94 Å, where Sn had 6 O at 2.04 Å, and lies 0.3 Å off the site, and one O atom has moved 1.1 Å off its site, and two O have formed a bond of 1.48 Å.", "Formation energy, not settled: 0.87 eV with the Fermi level in mid-gap (−0.21 eV at the valence-band top and −3.09 eV at the conduction-band bottom), under the conditions of growth that favour the defect most, with chemical potentials, counted from the elements at 0 K, of −1.23 eV for Ni and −3.51 eV for Sn, in equilibrium with O₂ gas at 1000 K and 1 bar, solid Lu₂O₃ from the Materials Project and solid NiO from the Materials Project. Where the energy is below zero, the defect would form until it had moved the Fermi level.", "At a charge of −1 the defect can capture a hole from the valence-band top, which frees 2.27 eV. Its luminescence isn't settled, since its levels aren't, so these numbers are only for information. The atoms then move, by 2.7 amu^½ Å in mass-weighted distance, and give 0.96 eV to phonons, so the emission peaks at 1.31 eV. Of that relaxation, 0.35 eV is the correction for the cell's size, mostly for the ions' polarisation beyond it. The motion and its forces are only those within the cell. By the forces that set off that motion, the phonons' mean energy is 52 meV, and so the Huang–Rhys factor is 18. That makes the band 0.53 eV wide at half its height in the cold, and 0.60 eV at 300 K. The two states' parabolas cross 0.44 eV up, which is the classical barrier to capture without light. Any error in HSE06's gap passes into these energies.", "At a charge of −4 at least one starting structure didn't settle, or rearranged the whole cell, and is left out. Where Ni has a partly filled d or f shell, its levels are less sure, since r²SCAN misplaces such a shell. At a charge of +2 a state with two unpaired electrons lay lowest in PBEsol, but had some of its charge in a band. So the one that was kept, with no unpaired electrons, may be an excited state, and that charge more stable than it seems."]}, "run_times": {"this_property": ["Our DFT code, r²SCAN single point (22 atoms, 4×4×4 k-mesh): 11 s on 4 vCPUs (AMD EPYC).", "Our DFT code, HSE06 single point (22 atoms, 3×3×3 k-mesh): 21 s on 16 vCPUs (AMD EPYC).", "Our DFT code, r²SCAN single point with band energies (22 atoms, 4×4×4 k-mesh, bands at 4 k-points): 11 s on 4 vCPUs (AMD EPYC).", "Our DFT code, r²SCAN DFPT Γ-point phonons, permittivity and Born charges with their ground state (22 atoms, 4×4×4 k-mesh, further k-points of its own for the field's response): 65 s on 16 vCPUs (AMD EPYC).", "pydefect, finite-size charge corrections, 50 runs: 2 to 5 s each on 4 vCPUs, summing to 2.1 min.", "Its runs, timed or not, include those on the perfect crystal, and any on an element, but not those behind its hull of competing phases."]}}